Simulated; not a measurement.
{"formula": "La2Ni16Zn", "space_group": "R3m", "property": "relaxed structure and formation energy", "method": {"name": "r²SCAN", "program": "dft", "known_error": "On magnetic metals in our tests, it missed measured formation enthalpies by 0.08 eV per atom and volumes by 2% on average. Its competing phases and elements may have used any of our builds. Put on one zero, their energies agreed within 0.13 meV per atom in nine of ten, but about one magnetic run in fifty ended in another state."}, "notes": ["A learned potential took the relaxation's first steps, and DFT finished it. No distortion of lower symmetry was looked for, except any that an order of spins or orbitals brings, so the crystal may be unstable against one.", "The hull is built from a list of measured and predicted phases of these elements, in the same method. Most of those were relaxed by a learned potential and then loosely by DFT, which in a few left the potential's cell as it was.", "In our tests the cohesive energies of 22 transition metals missed by 0.4 eV per atom on average, and a compound carries its elements' errors in proportion.", "The states at the Fermi level are averaged over about 0.1 eV.", "A label such as La1 counts that element's sites, in the structure's order.", "The formation energy is relative to double hcp La, ferromagnetic fcc Ni and hcp Zn.", "Our list of phases has no other structure of this formula, so none was compared.", "r²SCAN can give a metal moments that are too large, or that the real one lacks, and can choose the wrong order."], "values": {"formation_energy_eV_per_atom": -0.151, "energy_above_hull_meV_per_atom": 24, "cohesive_energy_eV_per_atom": 4.56, "band_gap_eV": 0.0, "states_at_fermi_level_per_eV_per_atom": 1.03, "unenhanced_sommerfeld_coefficient_mJ_per_K2_per_mol_of_atoms": 2.42, "density_g_per_cm3": 8.72, "volume_Å3_per_atom": 12.86, "magnetic_order": "ferromagnetic", "kind_of_order_is_decided_in_this_method": true, "net_moment_μB_per_formula_unit": 7.12, "dimensions_of_bonding": 3, "is_polar": true, "nearest_neighbours_Å": {"Ni–Zn": 2.34, "Ni–Ni": 2.37, "La–Ni": 2.92}, "neighbours": {"La1": "18 Ni at 3.00 to 3.26 Å, 1 Zn at 3.06 Å and 1 La at 3.78 Å", "La2": "19 Ni at 2.92 to 3.20 Å and 1 La at 3.78 Å", "Ni1": "1 Zn at 2.34 Å, 12 Ni (3 at 2.53, 3 at 2.55 and 6 at 2.70 Å) and 1 La at 2.92 Å", "Ni2": "8 Ni at 2.40 to 2.58 Å, 1 Zn at 2.58 Å and 3 La (1 at 3.04, 1 at 3.14 and 1 at 3.16 Å) [distorted icosahedron]", "Ni3": "9 Ni at 2.37 to 2.53 Å, 1 Zn at 2.58 Å and 2 La at 3.20 and 3.26 Å [icosahedron]", "Ni4": "9 Ni at 2.39 to 2.59 Å and 3 La (1 at 3.00, 1 at 3.10 and 1 at 3.19 Å) [distorted icosahedron]", "Ni5": "9 Ni at 2.37 to 2.70 Å, 1 Zn at 2.67 Å and 2 La at 2.99 and 3.00 Å [distorted icosahedron]", "Zn": "13 Ni (1 at 2.34, 6 at 2.58 and 6 at 2.67 Å) and 1 La at 3.06 Å"}, "lowest_mixture_of_other_formulas": [{"formula": "LaNi5", "space_group": "P6/mmm", "share_of_atoms": 0.632, "formation_energy_eV_per_atom": -0.235, "structure_is_from": "the Materials Project"}, {"formula": "Ni", "share_of_atoms": 0.263}, {"formula": "NiZn", "space_group": "P4/mmm", "share_of_atoms": 0.105, "formation_energy_eV_per_atom": -0.254, "structure_is_from": "the Materials Project"}], "energy_above_that_mixture_meV_per_atom": 24}, "structure": {"cell": {"a": 8.359, "c": 12.109}, "sites": [["La", "3a", 0, 0, 0], ["La", "3a", 0, 0, 0.3121], ["Ni", "3a", 0, 0, 0.5535], ["Ni", "9b", 0.1637, 0.8363, 0.8304], ["Ni", "9b", 0.1659, 0.8341, 0.4868], ["Ni", "9b", 0.1691, 0.8309, 0.143], ["Ni", "18c", -0.0002, 0.2885, 0.6528], ["Zn", "3a", 0, 0, 0.7471]], "relaxed_in": "r²SCAN", "before_relaxation": {"source": "a calculated one from the Alexandria database", "space_group": "R3m", "cell": {"a": 8.423, "c": 12.246}, "sites": [["La", "3a", 0, 0, 0], ["La", "3a", 0, 0, 0.3133], ["Ni", "3a", 0, 0, 0.5527], ["Ni", "9b", 0.1646, 0.8354, 0.8322], ["Ni", "9b", 0.166, 0.834, 0.4879], ["Ni", "9b", 0.1686, 0.8314, 0.1437], ["Ni", "18c", 0.0001, 0.2914, 0.654], ["Zn", "3a", 0, 0, 0.7471]]}}, "notes_on_the_results": {"notes": ["The relaxed crystal is itself among the listed phases, one from Alexandria."]}, "run_times": {"relaxation_and_ground_state": ["The learned potential PET-OMat, first guess at the structure, which DFT may not use (19 atoms): 8 s on 4 vCPUs (AMD EPYC).", "r²SCAN single point, 2 runs (19 atoms): 47 s (200 k-points, light settings) and 60 s (50 k-points, spin-polarised) on 4 vCPUs (Intel Xeon).", "r²SCAN single point, 32 runs (spin-polarised): from 16 s (19 atoms, 200 k-points, light settings) to 74 s (38 atoms, 100 k-points, light settings) on 16 vCPUs, summing to 19 min.", "r²SCAN relaxation, 2 runs (spin-polarised, 5 steps): 60 s (19 atoms, 175 k-points) and 66 s (38 atoms, 108 k-points) on 16 vCPUs.", "r²SCAN single point with band energies (19 atoms, 400 k-points, bands at 110 k-points, spin-polarised): 51 s on 16 vCPUs (AMD EPYC).", "Together these used 5.9 vCPU-hours."]}}